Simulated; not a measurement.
{"formula": "ScHfZr2O", "space_group": "P4/mmm", "property": "optical response and colour of a metal", "method": {"name": "r²SCAN", "program": "dft", "known_error": "In our tests on 21 metals, its reflectance near 633 nm missed the measured one by 4 percentage points in the median, but by 19 to 28 in copper, TiN and AuAl₂, and in an earlier test by 38 in VN."}, "notes": ["The spectrum is that of independent particles, without local fields or spin–orbit coupling. The free electrons' damping isn't calculated, but taken as 0.1 eV. The transitions between bands are smeared by 0.1 eV, and their lifetimes, which would smooth peaks and dips, are left out.", "A reflectance is a flat surface's at normal incidence, and the colour is that of its mirror reflection in daylight. They and ε are means over polarisations. The film is free-standing and has that mean ε, and the sunlight is AM1.5G. The sphere is far smaller than the wavelength, and a value for a range is a mean over photon energy.", "The lowest plasmon is taken as the first energy at which ε₁ rises through zero with an ε₂ under 2, or under 5 if that zero is sharp. The strongest peak of energy loss can lie far higher. Over 8 eV ε₁ often grazes zero, so the plasmon can be many eV wide, and another zero could have counted. Its energy hasn't been tested against measurement."], "structure": {"cell": {"a": 4.597, "c": 4.358}, "sites": [["Sc", "1a", 0, 0, 0], ["Hf", "1c", 0.5, 0.5, 0], ["Zr", "2e", 0, 0.5, 0.5], ["O", "1b", 0, 0, 0.5]], "relaxed_in": "r²SCAN", "starting_structure": "a calculated one from the Alexandria database"}, "values": {"unscreened_plasma_energy_of_free_electrons_eV": 4.1, "least_unscreened_plasma_energy_over_polarisations_eV": 3.77, "polarisation_of_plasmon_and_onset": "across c", "lowest_plasmon_eV": 8.47, "interband_onset_eV": null, "reflectance_percent": {"450 nm": 60, "550 nm": 58, "633 nm": 58, "650 nm": 58}, "permittivity_at_633_nm": {"ε1": -1.9, "ε2": 24}, "interband_ε2": {"0.5 eV": 42, "0.75 eV": 40, "1 eV": 37, "1.25 eV": 28, "1.5 eV": 23, "2 eV": 23, "3 eV": 11, "5 eV": 7.1}, "plasmonic_quality_−ε1/ε2_at_633_nm": 0.08, "colour_CIELAB": {"L*": 81, "a*": 0, "b*": -1, "C*": 1}, "sunlight_absorbed_by_an_opaque_piece_percent": 40, "daylight_through_a_10_nm_film_percent": 20, "width_of_hyperbolic_range_eV": 0.0, "absorption_of_a_small_sphere_in_water_um2_per_um3": {"400 to 700 nm": 16, "700 to 1350 nm": 5.1}, "mean_interband_ε2_from_800_to_2500_nm": 34}, "ground_state": {"method": "r²SCAN", "program": "dft", "energy_above_hull_meV_per_atom": 99, "magnetic_order": "none"}, "notes_on_the_results": {"notes": ["The free electrons' plasma energy is 4.10 eV (4.3 across c and 3.8 along c). The plasmon is given for light polarised across c, where the crystal conducts best. That polarisation's ε₁ first rises through zero at 4.39 eV, but with an ε₂ of 6.7 that is too damped to count as a plasmon. The lowest zero that is sharp, or has little loss, is the plasmon at 8.47 eV.", "For light polarised across c, the ε₂ of the transitions between bands is already over 1 at 0.3 eV, the lowest energy that is looked at, so no onset is given. A clear window, in which it stays under 1 just above the plasmon, is looked for only where the plasmon lies under 5 eV.", "At 633 nm, by axis, ε is −3.4 + 24i across c and 1.3 + 25i along c. Depending on the polarisation, it reflects 59% across c and 57% along c, a contrast of 3 points by the unrounded values.", "The absorption of a small sphere of it in water has no strong, clear peak between 0.5 and 5 eV, but rises to 71 μm² per μm³ by 5 eV. The sphere's plasmon needs ε₁ near −3.5 and a small ε₂.", "From 0.94 eV to 2.44 eV, ε₁ is negative for one polarisation and positive for another, and that is the widest of several such stretches. But to count as hyperbolic it has to be larger in size than ε₂ in both, and no such range is 0.05 eV wide. Within that stretch it comes nearest at 1.28 eV, where ε is −7.9 + 29i across c and 6.3 + 27i along c."]}, "run_times": {"this_property": ["r²SCAN single point with independent-particle optics (5 atoms, 640 k-points, 320-point k-mesh for the optics, 83 bands, k·p interpolation between the k-points): 47 s on 4 vCPUs (Intel Xeon)."]}}